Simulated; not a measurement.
{"formula": "P2Te2O9", "space_group": "Cc", "property": "refractive index and optical absorption", "method": {"name": "r²SCAN by independent particles, moved to HSE06's gap, without excitons, local fields, phonons or spin–orbit coupling", "program": "dft", "known_error": "In our tests on 54 crystals with direct gaps over 1.2 eV, it missed the refractive index measured below the gap by 3% on average, while Abbe numbers were about a quarter too high, and absorption near the edge was often only half the measured."}, "notes": ["If p, d or f levels of Te form a band edge, spin–orbit coupling mixes them, which can brighten a weak or forbidden transition, though not one that parity forbids, and can shrink the spread between polarisations.", "Coordinates of k are in the reciprocal axes of the conventional cell.", "The remaining notes are on the crystal's structure and ground state.", "The gap in r²SCAN is typically 20 to 30% too narrow, by our tests.", "With spin–orbit coupling a gap in r²SCAN is usually too narrow, so it needn't be nearer the real one than the gap without."], "caution": "Some of these results are doubtful; see the notes after them.", "structure": {"cell": {"a": 5.373, "b": 13.675, "c": 9.606, "beta": 103.4}, "sites": [["P", "4a", 0, 0.0971, 0], ["P", "4a", 0.0588, 0.1832, 0.5913], ["Te", "4a", 0.0252, 0.4697, 0.0574], ["Te", "4a", 0.256, 0.2104, 0.2947], ["O", "4a", 0.0051, 0.2039, 0.9519], ["O", "4a", 0.0103, 0.1909, 0.4268], ["O", "4a", 0.0411, 0.2831, 0.6618], ["O", "4a", 0.0736, 0.0934, 0.1651], ["O", "4a", 0.1932, 0.0352, 0.9415], ["O", "4a", 0.2297, 0.4455, 0.4416], ["O", "4a", 0.3296, 0.1407, 0.6469], ["O", "4a", 0.3566, 0.3842, 0.1314], ["O", "4a", 0.4754, 0.1082, 0.3872]], "relaxed_in": "r²SCAN", "starting_structure": "a measured one from the Crystallography Open Database"}, "values": {"refractive_index_at_long_wavelengths": 1.9, "electronic_permittivity": 3.63, "refractive_index_at_589_nm": 1.94, "refractive_index_at_589_nm_by_polarisation": {"at 28° from c": 1.91, "along b": 1.93, "at 15° from a": 1.99}, "birefringence_at_long_wavelengths": 0.076, "birefringence_at_589_nm": 0.084, "abbe_number": 33, "onset_of_direct_absorption_at_1_per_μm_eV": 5.17, "onset_above_band_gap_eV": 0.1, "onset_of_direct_absorption_at_10_per_μm_eV": 5.35, "direct_absorption_at_589_nm_per_μm": 0, "efficiency_of_an_ideal_solar_cell_0.5_μm_thick_by_direct_absorption_percent": 0.0}, "measured": ["The measured birefringence is 0.1061, for light of 1,013.98 nm, from the refractive indices, on a single crystal (Dong et al., Crystal Growth & Design, 2018).", "Measured: size of the birefringence 0.1379 (at 404.66 nm, from measured refractive indices)."], "ground_state": {"method": "r²SCAN", "program": "dft", "energy_above_hull_meV_per_atom": 0, "magnetic_order": "none"}, "notes_on_the_results": {"notes": ["Every transition is moved up by 0.85 eV, which makes the least direct gap 5.08 eV, as in HSE06. That is also its band gap, to within 0.02 eV.", "The transition across r²SCAN's least direct gap, at the zone-boundary point k = (0, 1, 0), is weak: its Kane energy 2|p|²/m is 0.03 eV, as a mean over polarisations. The first transition at that point whose mean Kane energy is 1 eV or more lies 0.60 eV higher.", "Some polarisation reaches 1 per μm at 5.13 eV, and at 5.24 eV all of them do, a spread of 0.11 eV. The first polarisation lies at 7° from a and the last along b, 90° apart.", "Up to 12 eV, the mean ε₂, smoothed, has peaks of 1.4 at 5.5 eV, 5.7 at 6.9 eV and 2.5 at 10.8 eV.", "Spin–orbit coupling, which is left out, narrows the least direct gap by 0.13 eV, and may move the onsets by as much.", "The onsets share the error of HSE06's gap. In our tests on crystals other than halides to which it gave 4 to 6 eV, HSE06 missed 14 measured band gaps by 0.4 eV on average, nearly always too narrow, and 28 edges of absorption by as much, either way."]}, "run_times": {"this_property": ["HSE06 single point with band energies (26 atoms, 20 k-points, bands at 2 k-points): 53 s on 16 vCPUs (AMD EPYC).", "r²SCAN single point with independent-particle optics, 2 runs (26 atoms, 48 k-points): 48 s (1 k-point for the optics, 44 empty bands) and 32 min (75 empty bands) on 4 vCPUs (AMD EPYC).", "Together these used 2.4 vCPU-hours."]}}